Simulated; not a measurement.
{"formula": "NaTl2TiI6", "space_group": "P1", "property": "magnetic ordering temperature, exchange couplings and magnons", "method": {"name": "r²SCAN+U+rVV10 (U = 1.4 eV on Ti) fit to collinear orders' energies, with a classical Monte Carlo", "program": "The DFT code and UppASD 6.0.2", "known_error": "On oxides and fluorides with a U it was mostly too low, and came within a quarter of the measured ordering temperature for 7 of 9 in our first test but only 1 of 11 in a second, where it gave 0.1 to 2 times the measured one, and it was far too high for a ferromagnetic iodide."}, "notes": ["These values belong to the calculated collinear order, which may well not be the real one, and another order would have others.", "The couplings are from the energies of collinear orders, with the relaxed crystal held. 18 runs were made, in cells of up to 40 atoms. The k-meshes have 12 to 18 points.", "The model leaves out anisotropy, which can hold a collinear order against a small gain.", "The Curie–Weiss temperature is much rougher than an ordering temperature, and can have the wrong sign where couplings compete.", "A coupling's neighbours are the number of such pairs that an atom of its first site has, on average.", "With the same couplings, quantum spins S would have mean-field and Curie–Weiss temperatures (S + 1)/S times as large as these classical ones.", "With a U the couplings and magnons may still be too strong. Classical spins order too low, which can hide that in the temperature.", "The values leave out spin–orbit coupling.", "The remaining notes are on the crystal's structure and ground state.", "In our tests on five chlorides and bromides, the gap in r²SCAN with a U was up to 1.5 eV too narrow.", "r²SCAN+U+rVV10 can choose the wrong magnetic order, or give one to a crystal that really has none.", "A U can give moments to a compound with one d electron that really has none, as it does the metal SrVO₃, and VO₂, whose ions really pair.", "With a U, an order of the d orbitals can distort a crystal far more than it really does."], "caution": "Some of these results are doubtful; see the notes after them.", "structure": {"cell": {"a": 8.041, "b": 8.041, "c": 8.066, "alpha": 61.64, "beta": 61.43, "gamma": 61.79}, "sites": [["Na", "1a", 0, 0, 0], ["Tl", "1a", 0.2199, 0.2157, 0.2183], ["Tl", "1a", 0.73, 0.7287, 0.7319], ["Ti", "1a", 0.5048, 0.5043, 0.5039], ["I", "1a", 0.1833, 0.3507, 0.7343], ["I", "1a", 0.2882, 0.8314, 0.6498], ["I", "1a", 0.3507, 0.739, 0.1814], ["I", "1a", 0.6518, 0.2826, 0.8323], ["I", "1a", 0.7325, 0.1828, 0.3512], ["I", "1a", 0.8335, 0.6493, 0.2846]], "relaxed_in": "r²SCAN+U+rVV10 (U = 1.4 eV on Ti)", "starting_structure": "a calculated one from the Alexandria database"}, "values": {"curie_temperature_K": null, "mean_field_temperature_K": null, "curie_weiss_temperature_K": 0.88, "model_keeps_the_order": false, "magnon_bandwidth_meV": null, "mean_spins_with_what_they_induce_μB": {"Ti": 1.0}, "chief_couplings": [{"pair": "Ti–Ti", "distance_Å": 8.04, "neighbours": 2, "J_meV": 0.1}, {"pair": "Ti–Ti", "distance_Å": 8.04, "neighbours": 2, "J_meV": -0.03}, {"pair": "Ti–Ti", "distance_Å": 8.07, "neighbours": 2, "J_meV": 0.02}, {"pair": "Ti–Ti", "distance_Å": 8.23, "neighbours": 2, "J_meV": -0.02}, {"pair": "Ti–Ti", "distance_Å": 8.26, "neighbours": 2, "J_meV": 0.07}, {"pair": "Ti–Ti", "distance_Å": 8.26, "neighbours": 2, "J_meV": -0.02}]}, "ground_state": {"method": "r²SCAN+U+rVV10", "program": "dft", "energy_above_hull_meV_per_atom": 42, "magnetic_order": "ferromagnetic", "kind_of_order_is_decided_in_this_method": false}, "notes_on_the_results": {"notes": ["They are fitted to E = −Σ J e·e over pairs of unit vectors, so a positive J favours parallel spins. There are 6 couplings, out to 8.3 Å, which take in those of longer bonds. The fit misses the energies by 0.00 meV per spin, where those energies span 0.37 meV per spin.", "All of one atom's couplings add up to: Ti +0.23 meV.", "Cooled in UppASD, the model ends in a spiral with a period of about 17 Å, 0.05 meV per spin below this order. That gain is 28.7% of the cooled state's energy. In that state the Ti–Ti pairs at 8.04 Å that are parallel in this order have a mean cosine of +0.72, and the Ti–Ti pairs at 8.26 Å that are parallel in this order have a mean cosine of −0.03.", "In a classical Monte Carlo (UppASD) the cooled state orders at 0.67 K, against 1.2 K in mean field. Since that state isn't the collinear order that was calculated, neither of its temperatures is given as a value. The order's stiffness depends on distant couplings, which stand in for all longer ones, so the Monte Carlo's figure is rough.", "The remaining notes are on the crystal's structure and ground state.", "The crystal's structure is within 0.1 Å of space group R3.", "The crystal's relaxation began in space group R3 with 10 atoms in the primitive cell, and didn't keep that symmetry.", "The magnetic order is undecided, since the lowest states are too close to rank with confidence. The spins lie 8.0 Å or more apart and hardly couple, so they would be paramagnetic at all but the lowest temperatures.", "The gap depends on the order: in r²SCAN+U+rVV10 and on the same k-points, another state, with opposed spins and no net moment, has a gap that is 0.13 eV wider."]}, "run_times": {"this_property": ["r²SCAN+U+rVV10 single point, 18 runs (spin-polarised): from 12 s (20 atoms, 18 k-points) to 58 s (40 atoms, 12 k-points) on 16 vCPUs (AMD EPYC), summing to 7.0 min.", "UppASD, classical Heisenberg Monte Carlo temperature scan with the model's ground state (1 spin and 6 couplings per cell, supercells of some thousands of spins): 21 s on 16 vCPUs (AMD EPYC).", "Together these used 2.0 vCPU-hours."]}}